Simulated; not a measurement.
{"formula": "La3Ir2Al4", "space_group": "C2/m", "property": "plasma frequency and Fermi velocity", "method": {"name": "r²SCAN", "program": "The DFT code and BoltzTraP2 26.3.1", "known_error": "In our tests on 28 metals, its plasma frequencies missed the measured ones by 13% in the median and were mostly too high, most of all in the magnets Fe and FeSn, at 1.7 and 2.6 times the measured."}, "notes": ["BoltzTraP2 interpolated the bands from 757 irreducible k-points. The sums over the Fermi surface are at 300 K, without spin–orbit coupling. The plasma frequency is Drude's, unscreened. All electrons are taken to have one mean free path λ, which isn't calculated. Correlations that make electrons heavier are left out."], "structure": {"cell": {"a": 10.761, "b": 4.611, "c": 8.437, "beta": 100.27}, "sites": [["La", "2a", 0, 0, 0], ["La", "4i", 0.394, 0, 0.2975], ["Ir", "4i", 0.3099, 0, 0.6266], ["Al", "4i", 0.1134, 0, 0.4164], ["Al", "4i", 0.2828, 0, 0.9101]], "relaxed_in": "r²SCAN", "starting_structure": "a calculated one from the Alexandria database"}, "values": {"plasma_frequency_eV": 2.46, "rms_fermi_velocity_1e5_m_per_s": 2.91, "resistivity_times_mean_free_path_1e-16_ohm_m2": 25.6, "lowest_plasma_frequency_eV": 2.14, "highest_plasma_frequency_eV": 2.8, "resistivity_times_mean_free_path_along_best_axis_1e-16_ohm_m2": 22.2, "resistivity_times_mean_free_path_along_worst_axis_1e-16_ohm_m2": 30.0}, "ground_state": {"method": "r²SCAN", "program": "dft", "energy_above_hull_meV_per_atom": 86, "magnetic_order": "none"}, "notes_on_the_results": {"notes": ["The plasma frequency is 2.80 eV at 9° from the normal to the bc plane, 2.38 at 9° from c and 2.14 along b, with a root mean square of 2.46. On their own k-mesh, these sums have 0.62 states per eV and atom at the Fermi level.", "The resistivity times λ is 22.2 × 10⁻¹⁶ Ω m² at 7° from [101], 25.8 at 21° from [10−1] and 30.0 along b, with a harmonic mean of 25.6."]}, "run_times": {"this_property": ["r²SCAN single point with band energies, 5 runs (9 atoms, 240 k-points): from 6 s (bands at 113 k-points) to 32 s (bands at 296 k-points) on 16 vCPUs, summing to 1.7 min.", "BoltzTraP2, band interpolation and Boltzmann transport, 3 runs (9 atoms, 5 bands): from 3 s (113 irreducible k-points) to 4 s (757 irreducible k-points) on 4 vCPUs (AMD EPYC), summing to 10 s.", "Together these used 27 vCPU-minutes."]}}